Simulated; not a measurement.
{"formula": "SrGa2Se4", "space_group": "Cccm", "property": "band gap's change with temperature", "method": {"name": "the non-adiabatic theory of Allen, Heine and Cardona, with r²SCAN's electrons and harmonic phonons from displaced atoms in a supercell, and a learned potential's thermal expansion", "program": "VASP 6.6.1, with our DFT code for the Born charges, the electronic permittivity and the expansion's effect on the gap; UPET 0.3.1 for the learned potentials; phonopy 4.13.0 to test the phonons; and our own scripts for the force constants, the longest polar waves, Fröhlich's estimate and the expansion", "known_error": "In our tests on tetrahedral group IV, III–V and II–VI semiconductors, 12 slopes near 300 K were typically 12% off measurement, mostly too gentle, and 15 zero-point shifts 40% off (most against the values in Miglio et al., arXiv:2011.12765), mostly too large in size, but other crystals may err far more: in LiH the method missed nearly all of the gap's measured fall from 0 to 300 K."}, "notes": ["Each shift, and each change of the cell, is from the static crystal, whose atoms are at rest. A band edge's shift is positive upward in energy. The edges' wave vectors are the ground state's, and a real or warm crystal may order its valleys otherwise. Excitons, spin–orbit coupling and the phonons' anharmonicity are left out.", "The thermal expansion is by the quasi-harmonic approximation to first order, in the learned potential PET-OMAD, on a structure that the potential relaxed and DFT didn't. Its strains are put on the cell that is given, and DFT gives their effect on the gap.", "Such potentials' expansions are typically 10 to 20% off measurement, and sometimes far more, and they often err on which axis expands more.", "The phonons were calculated in one supercell, of 42 atoms and with one wave vector for its electrons, and interpolated to a mesh of 12×12×8, with a correction for longer polar waves.", "A broadening of the levels by 20 meV leaves the polar phonons' part of the slope unsure by about 20%, and usually too steep.", "The vibrations are calculated without rVV10, in the cell that was relaxed with it.", "Fröhlich's binding, αħω, is what the field of the polar phonons alone would give a carrier at its band edge, and is only for comparison. Its mass is the square of the mean of √m over directions and over the edge's bands, a polar phonon's energy from the edge.", "A band edge's k is in the reciprocal vectors of the cell that is given.", "The gap at 300 K is the ground state's gap plus the shift, so it has that gap's error.", "The remaining notes are on the crystal's structure and ground state.", "The gap in r²SCAN+rVV10 is typically 20 to 30% too narrow, by our tests."], "caution": "Some of these results are doubtful; see the notes after them.", "values": {"slope_at_300_K_meV_per_K": -0.46, "zero_point_shift_meV": -93, "shift_at_300_K_meV": -190, "change_from_0_to_300_K_meV": -97, "band_gap_at_300_K_in_r²SCAN+rVV10_eV": 1.99, "by_vibrations_at_a_fixed_lattice": {"slope_at_300_K_meV_per_K": -0.52, "zero_point_shift_meV": -97, "shift_at_300_K_meV": -208}, "by_thermal_expansion": {"slope_at_300_K_meV_per_K": 0.06, "zero_point_shift_meV": 4, "shift_at_300_K_meV": 18}, "valence_edge_at_a_fixed_lattice": {"at": "the zone-boundary point k = (0, 0, 0.5)", "slope_at_300_K_meV_per_K": 0.33, "zero_point_shift_meV": 56, "shift_at_300_K_meV": 127}, "conduction_edge_at_a_fixed_lattice": {"at": "the zone-boundary point k = (0, 1, 0)", "slope_at_300_K_meV_per_K": -0.19, "zero_point_shift_meV": -42, "shift_at_300_K_meV": -81}, "frohlich_coupling": {"hole": 1.5, "electron": 0.99}, "frohlich_binding_meV": {"hole": 38, "electron": 25}, "frohlich_mass_m_e": {"hole": 0.81, "electron": 0.36}, "mean_electronic_permittivity": 5.8, "mean_static_permittivity": 9.8, "mean_polar_phonon_meV": 25, "mean_phonon_meV": 18, "rms_displacement_along_one_axis_pm": {"Ga": {"0 K": 4.4, "300 K": 10.6}, "Se": {"0 K": 4.4, "300 K": 10.7}, "Sr": {"0 K": 4.8, "300 K": 12.0}}, "volume_change_in_a_learned_potential_percent": {"0 K": 0.43, "300 K": 1.65}, "axes_change_at_300_K_in_a_learned_potential_percent": {"a": 0.34, "b": 0.69, "c": 0.62}}, "structure": {"cell": {"a": 6.26, "b": 10.871, "c": 10.921}, "sites": [["Sr", "4a", 0, 0, 0.25], ["Ga", "8l", 0.0013, 0.2605, 0], ["Se", "8k", 0.25, 0.25, 0.1693], ["Se", "8l", 0.2352, 0.9189, 0]], "relaxed_in": "r²SCAN+rVV10", "starting_structure": "a calculated one from the Materials Project"}, "ground_state": {"method": "r²SCAN+rVV10", "program": "our DFT code", "energy_above_hull_meV_per_atom": 5, "band_gap_eV": 2.18, "magnetic_order": "none"}, "notes_on_the_results": {"notes": ["A second learned potential, PET-MAD, gives its own expansion, likewise of a structure that it relaxed, which moves the gap by +3 meV at 0 K and +11 meV at 300 K, with a slope of +0.037 meV/K.", "Halving that mesh moves the shifts at 0 and 300 K by 22 and 7 meV, and the slope by 0.08 meV/K.", "Another valley lies close to the valence edge, and may shift differently.", "In VASP's runs for the vibrations, the gap between the wave vectors of the ground state's edges is 2.21 eV before any shift.", "The remaining notes are on the crystal's structure and ground state.", "The crystal lies 5 meV per atom above another structure of this formula, one from OQMD in space group Fddd."]}, "run_times": {"this_property": ["Our DFT code, r²SCAN single point (14 atoms, 48 k-points): 17 s on 4 vCPUs (AMD EPYC).", "Our DFT code, r²SCAN DFPT permittivity and Born charges with their ground state (14 atoms, 48 k-points, further k-points of its own for the field's response): 44 s on 16 vCPUs (AMD EPYC).", "The learned potential PET-OMAD, relaxation, and quasi-harmonic phonons in supercells (14-atom unit cell): 2.1 min on 4 vCPUs (AMD EPYC).", "Our DFT code, r²SCAN+rVV10 single point, 7 runs (14 atoms, 108 k-points): 26 to 27 s each on 4 vCPUs (AMD EPYC), summing to 3.1 min.", "Our DFT code, r²SCAN+rVV10 single point with band energies, 7 runs (14 atoms, bands at 24 k-points): from 6 s (32 k-points) to 10 s (24 k-points) on 16 vCPUs (AMD EPYC), summing to 53 s.", "Our DFT code, r²SCAN+rVV10 single point with band energies, 3 runs (14 atoms, 32 k-points, bands at 7 k-points): 15 to 18 s each on 4 vCPUs (AMD EPYC), summing to 50 s.", "The learned potential PET-MAD, relaxation, and quasi-harmonic phonons in supercells (14-atom unit cell): 2.2 min on 4 vCPUs (AMD EPYC)."]}}